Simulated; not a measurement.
{"formula": "Ca10Bi4O3", "space_group": "I4/mmm", "property": "surface energy and work function", "of": {"face": "(1 0 1)", "terminations": ["half a plane of CaO, with Ca at 0.31 Å, CaO at 0.63 Å and Ca at 0.95 Å beneath it as cut", "half a plane of CaO, with Ca at 0.37 Å beneath it as cut"]}, "method": {"name": "r²SCAN+rVV10 on a slab", "program": "dft", "known_error": "In our r²SCAN tests, work functions were 0.2 eV too low on average and up to 0.7 (37 faces of 16 crystals), and five elements' mean surface energies within 21% of measurement; compounds' are untested."}, "notes": ["The surface stress is rough: in our test on one face of a metal, it went from 0.8 to 1.9 N/m with the mesh and the thickness.", "The cut leaves half of one plane on each side, and a face that ends in a whole plane can have very different values.", "The cut breaks 16.1 Ca–Bi (3.30 to 3.44 Å) and 4.6 Ca–O (2.33 to 2.93 Å) bonds per nm², for the two new faces together.", "The slab's two sides differ, so its energy and stress are their means, and any pair of numbers is in the order of the terminations.", "The slab is bare and stoichiometric. A learned potential (PET-OMat) chose its cut and starting positions, from which r²SCAN+rVV10 relaxed it, with its middle held. A reconstruction may have been missed, and no other thickness was tried.", "The values leave out spin–orbit coupling."], "values": {"mean_surface_energy_J_per_m2": 0.59, "work_function_eV": [3.1, 2.67], "mean_tensile_surface_stress_averaged_over_directions_N_per_m": 1.3, "outer_atoms_move_out_from_slab_middle_A": [{"Ca": 0.13, "O": -0.15}, {"Ca": 0.13, "O": -0.23}]}, "structure": {"cell": {"a": 4.752, "c": 36.283}, "sites": [["Ca", "4c", 0, 0.5, 0], ["Ca", "4e", 0, 0, 0.0677], ["Ca", "4e", 0, 0, 0.2126], ["Ca", "8g", 0, 0.5, 0.1358], ["Bi", "4e", 0, 0, 0.3012], ["Bi", "4e", 0, 0, 0.4329], ["O", "2a", 0, 0, 0], ["O", "4e", 0, 0, 0.1318]], "relaxed_in": "r²SCAN+rVV10", "starting_structure": "a calculated one from the Alexandria database", "slab": {"atoms": 102, "thickness_A": 14.1, "surface_cell": {"a": 4.75, "b": 36.59, "gamma": 90.0}}}, "ground_state": {"method": "r²SCAN+rVV10", "program": "dft", "energy_above_hull_meV_per_atom": 82, "magnetic_order": "none"}, "notes_on_the_results": {"notes": ["Relaxing forms new Ca–O bonds of 2.25 Å in place of severed ones.", "Another cut of this face gives 0.56 J/m², as the mean of its two sides.", "Another cut of this face gives 0.61 J/m²."]}, "run_times": {"this_property": ["The learned potential PET-OMat, first guess at the structure, which DFT may not use (17 atoms): 8 s on 4 vCPUs (Intel Xeon).", "The learned potential PET-OMat, screening and relaxations of candidate slabs, 4 runs: from 2.1 min (at most 112 atoms, 1 face) to 3.9 min (at most 112 atoms, 12 faces) on 16 vCPUs, summing to 12 min.", "r²SCAN+rVV10 relaxation in a fixed cell, 7 runs (cell with vacuum): from 18 s (17 atoms, 64 k-points, 5 steps) to 9.2 min (102 atoms, 8 k-points, 7 steps) on 16 vCPUs, summing to 28 min.", "r²SCAN+rVV10 single point, 12 runs: from 11 s (17 atoms, 144 k-points, cell with vacuum) to 8.2 min (102 atoms, 24 k-points, cell with vacuum) on 16 vCPUs, summing to 28 min.", "Together these used 18 vCPU-hours.", "These runs were for 7 cuts of its faces together."]}}